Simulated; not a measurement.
{"formula": "MgRhP", "space_group": "Pnma", "property": "plasma frequency and Fermi velocity", "method": {"name": "r²SCAN", "program": "The DFT code and BoltzTraP2 26.3.1", "known_error": "In our tests on 28 metals, its plasma frequencies missed the measured ones by 13% in the median and were mostly too high, most of all in the magnets Fe and FeSn, at 1.7 and 2.6 times the measured."}, "notes": ["BoltzTraP2 interpolated the bands from 208 irreducible k-points. The sums over the Fermi surface are at 300 K, without spin–orbit coupling. The plasma frequency is Drude's, unscreened. All electrons are taken to have one mean free path λ, which isn't calculated. Correlations that make electrons heavier are left out."], "structure": {"cell": {"a": 6.379, "b": 3.892, "c": 7.123}, "sites": [["Mg", "4c", 0.0189, 0.25, 0.1751], ["Rh", "4c", 0.1535, 0.25, 0.5622], ["P", "4c", 0.2849, 0.25, 0.8758]], "relaxed_in": "r²SCAN", "starting_structure": "a calculated one from the Open Quantum Materials Database"}, "values": {"plasma_frequency_eV": 3.84, "rms_fermi_velocity_1e5_m_per_s": 4.73, "resistivity_times_mean_free_path_1e-16_ohm_m2": 17.2, "lowest_plasma_frequency_eV": 2.92, "highest_plasma_frequency_eV": 4.61, "resistivity_times_mean_free_path_along_best_axis_1e-16_ohm_m2": 11.7, "resistivity_times_mean_free_path_along_worst_axis_1e-16_ohm_m2": 25.0}, "ground_state": {"method": "r²SCAN", "program": "dft", "energy_above_hull_meV_per_atom": 31, "magnetic_order": "none"}, "notes_on_the_results": {"notes": ["The plasma frequency is 4.61 eV along b, 3.80 along c and 2.92 along a, with a root mean square of 3.84. On their own k-mesh, these sums have 0.37 states per eV and atom at the Fermi level.", "The resistivity times λ is 11.7 × 10⁻¹⁶ Ω m² along b, 20.3 along c and 25.0 along a, with a harmonic mean of 17.2."]}, "run_times": {"this_property": ["r²SCAN single point with band energies, 3 runs (12 atoms, 240 k-points): from 7 s (bands at 90 k-points) to 13 s (bands at 320 k-points) on 16 vCPUs (AMD EPYC), summing to 30 s.", "BoltzTraP2, band interpolation and Boltzmann transport, 2 runs (12 atoms, 7 bands): 4 s (90 irreducible k-points) and 4 s (208 irreducible k-points) on 4 vCPUs (AMD EPYC).", "Together these used 8.5 vCPU-minutes."]}}